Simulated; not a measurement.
{"formula": "SrF2", "space_group": "Fm-3m", "property": "relaxed structure and ground state", "method": {"name": "optB88-vdW", "program": "VASP 6.6.1", "in_general": "The crystal is relaxed with density functional theory in VASP, a plane-wave PAW code, using optB88-vdW, a nonlocal van der Waals functional, with spin. DFT starts from a learned potential's guess (PET-MAD or PET-OMat) where that lies near the starting structure, and from the starting structure too where the guess goes far. A few collinear magnetic orders are tried wherever a moment survives, and the relaxation keeps the starting symmetry unless such an order lowers it. All this is at 0 K, for perfectly ordered crystals, without zero-point energy, spin–orbit coupling or a Hubbard U. VASP gives the energies, forces and stresses, and our own optimiser moves the atoms and the cell, with the stress corrected for the finite cutoff."}, "structure": {"cell": {"a": 5.815}, "sites": [["Sr", "4a", 0, 0, 0], ["F", "8c", 0.25, 0.25, 0.25]], "relaxed_in": "optB88-vdW", "starting_structure": "a measured one from the Crystallography Open Database", "before_relaxation": {"space_group": "Fm-3m", "cell": {"a": 5.8}, "sites": [["Sr", "4a", 0, 0, 0], ["F", "8c", 0.25, 0.25, 0.25]]}}, "values": {"volume_Å3_per_atom": 16.39, "density_g_per_cm3": 4.24, "formation_energy_eV_per_atom": -4.192, "band_gap_eV": 6.79, "least_direct_gap_eV": 6.9, "magnetic_order": "none"}, "measured": ["Measured at an unlisted temperature: a = 5.800 Å (Wyckoff, Crystal Structures, volume 1, 1963; COD 9009043). The relaxed volume is 0.8% larger."], "notes_on_the_results": {"notes": ["Relaxed SrF₂: space group Fm-3m, 3 atoms in the primitive cell, 16.39 Å³ per atom, 4.24 g/cm³", "Neighbours: Sr has 8 F at 2.52 Å [SrF₈ cube]. F has 4 Sr at 2.52 Å.", "Formation energy: −4.192 eV per atom, from fcc Sr (space group Fm-3m) and F₂ molecules.", "Magnetism: no moments survive from a start with parallel spins.", "Band gap (optB88-vdW): 6.79 eV, indirect, from X to Γ. The least direct gap is 6.90 eV, at Γ."]}, "run_times": {"this_calculation": ["VASP, optB88-vdW single point, 2 runs (3 atoms): 15 s (432 k-points) and 16 s (5×5×5 k-mesh, spin-polarised, light settings) on 16 vCPUs.", "The learned potential PET-OMat, finite-difference Hessian to precondition DFT's relaxation (3 atoms): 13 s on 4 vCPUs (AMD EPYC).", "VASP, optB88-vdW relaxation (3 atoms, 5×5×5 k-mesh, 2 steps): 16 s on 16 vCPUs (AMD EPYC).", "VASP, optB88-vdW single point with band energies (3 atoms, 6×6×6 k-mesh, bands at 51 k-points): 17 s on 16 vCPUs (AMD EPYC).", "Together these used 18 vCPU-minutes."]}}